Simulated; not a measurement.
{"formula": "FeRh2Zn", "space_group": "P4/mmm", "property": "electric field gradients and quadrupole couplings", "method": {"name": "r²SCAN", "program": "dft", "known_error": "In our tests on 74 crystals, none a known magnet or with a U, 83 quadrupole couplings lay typically 10% from the measured ones, but small ones can be far off, and in four salts with nearly degenerate d orbitals Fe's Mössbauer splittings were mostly 1.6 to 3 times too large."}, "notes": ["The gradients are for atoms at rest. Vzz is the tensor's principal value of largest size. A coupling is the size of eQVzz/h, for the isotope's tabulated quadrupole moment Q (Stone, IAEA, INDC(NDS)-0833, 2021).", "The gradients are those of the magnetic state, whose order, uneven filling of the orbitals or slight distortion can give a site a gradient or an asymmetry that the structure's symmetry forbids. Where it makes a site's atoms differ, the largest is given. An NQR line leaves out the hyperfine field of that order, which would split it.", "The remaining notes are on the crystal's structure and ground state.", "r²SCAN puts the magnetic metals Cr, Fe and Co too low in energy beside many of their compounds, so one that has been made can seem unstable, most of all where that element is among its competing phases.", "r²SCAN can give a metal moments that are too large, or that the real one lacks, and can choose the wrong order."], "caution": "Some of these results are doubtful; see the notes after them.", "structure": {"cell": {"a": 4.189, "c": 3.018}, "sites": [["Fe", "1a", 0, 0, 0], ["Rh", "2e", 0, 0.5, 0.5], ["Zn", "1c", 0.5, 0.5, 0]], "relaxed_in": "r²SCAN", "starting_structure": "a calculated one from the Open Quantum Materials Database"}, "values": {"sites": {"Fe": {"Vzz_1e21_V_per_m2": -1.68, "asymmetry": 0.0}, "Rh": {"Vzz_1e21_V_per_m2": -2.3, "asymmetry": 0.5}, "Zn": {"Vzz_1e21_V_per_m2": 0.35, "asymmetry": 0.0, "Vzz_axis": "along c", "isotope": "67Zn", "quadrupole_coupling_size_MHz": 1.03, "highest_NQR_line_MHz": 0.309}}}, "ground_state": {"method": "r²SCAN", "program": "dft", "energy_above_hull_meV_per_atom": 43, "magnetic_order": "antiferromagnetic"}, "notes_on_the_results": {"notes": ["At Fe and Rh, a coarser mesh of k-points may change the gradient by up to a quarter, or by 0.04 × 10²¹ V/m² where it is small.", "The remaining notes are on the crystal's structure and ground state.", "The crystal lies 43 meV per atom above another structure of this formula, one from the Materials Project in space group Fm-3m."]}, "run_times": {"this_property": ["r²SCAN single point with electric field gradients, 2 runs (8 atoms, spin-polarised): 32 s (1,782 k-points) and 64 s (3,600 k-points) on 16 vCPUs (Intel Xeon)."]}}